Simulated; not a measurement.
{"formula": "BaAg3Cd2", "space_group": "P6/mmm", "property": "optical response and colour of a metal", "method": {"name": "r²SCAN", "program": "dft", "known_error": "In our tests on 21 metals, its reflectance near 633 nm missed the measured one by 4 percentage points in the median, but by 19 to 28 in copper, TiN and AuAl₂, and in an earlier test by 38 in VN."}, "notes": ["The spectrum is that of independent particles, without local fields or spin–orbit coupling. The free electrons' damping isn't calculated, but taken as 0.1 eV. The transitions between bands are smeared by 0.1 eV, and their lifetimes, which would smooth peaks and dips, are left out.", "A reflectance is a flat surface's at normal incidence, and the colour is that of its mirror reflection in daylight. They and ε are means over polarisations. The film is free-standing and has that mean ε, and the sunlight is AM1.5G. The sphere is far smaller than the wavelength, and a value for a range is a mean over photon energy. The dip is the lowest clear local minimum from 390 to 750 nm, and its place is only rough.", "r²SCAN puts the filled d bands of Ag too high, so any transitions from them begin too low, in a true metal by some tenths of an eV.", "The lowest plasmon is taken as the first energy at which ε₁ rises through zero with an ε₂ under 2, or under 5 if that zero is sharp. The strongest peak of energy loss can lie far higher."], "structure": {"cell": {"a": 6.019, "c": 4.61}, "sites": [["Ba", "1a", 0, 0, 0], ["Ag", "3g", 0.5, 0, 0.5], ["Cd", "2c", "1/3", "2/3", 0]], "relaxed_in": "r²SCAN", "starting_structure": "a calculated one from the Alexandria database"}, "values": {"unscreened_plasma_energy_of_free_electrons_eV": 5.31, "least_unscreened_plasma_energy_over_polarisations_eV": 4.26, "polarisation_of_plasmon_and_onset": "along c", "lowest_plasmon_eV": 7.91, "interband_onset_eV": null, "reflectance_percent": {"450 nm": 61, "550 nm": 64, "633 nm": 75, "650 nm": 76}, "permittivity_at_633_nm": {"ε1": -12, "ε2": 9.1}, "dip_in_reflectance": {"wavelength_nm": 550, "reflectance_percent": 63}, "interband_ε2": {"0.5 eV": 56, "0.75 eV": 43, "1 eV": 39, "1.25 eV": 27, "1.5 eV": 18, "2 eV": 8.2, "3 eV": 5.5, "5 eV": 4.1}, "plasmonic_quality_−ε1/ε2_at_633_nm": 1.3, "colour_CIELAB": {"L*": 86, "a*": 3, "b*": 5, "C*": 6}, "sunlight_absorbed_by_an_opaque_piece_percent": 27, "daylight_through_a_10_nm_film_percent": 40, "width_of_hyperbolic_range_eV": 0.0, "absorption_of_a_small_sphere_in_water_um2_per_um3": {"400 to 700 nm": 31, "700 to 1350 nm": 3.1}, "mean_interband_ε2_from_800_to_2500_nm": 35}, "ground_state": {"method": "r²SCAN", "program": "dft", "energy_above_hull_meV_per_atom": 5, "magnetic_order": "none"}, "notes_on_the_results": {"notes": ["The free electrons' plasma energy is 5.31 eV (4.3 across c and 6.9 along c). The plasmon is given for light polarised along c, where the crystal conducts best. That polarisation's ε₁ first rises through zero at 4.54 eV, but with an ε₂ of 3.2 that is too damped to count as a plasmon. With such a loss a zero counts only if its width is under a fifth of its energy, and this one's width is 3.78 eV. The lowest zero that is sharp, or has little loss, is the plasmon at 7.91 eV. By axis, the lowest plasmons are: 7.51 eV (a zero at 0.63 eV is too damped) across c and 7.91 eV (a zero at 4.54 eV is too damped) along c.", "Up to 8 eV, the mean ε₂ of the transitions between bands has a local peak of 4.2 at 4.9 eV. For light polarised along c, the ε₂ of the transitions between bands is already over 1 at 0.3 eV, the lowest energy that is looked at, so no onset is given. A clear window, in which it stays under 1 just above the plasmon, is looked for only where the plasmon lies under 5 eV.", "At 633 nm, by axis, ε is −11 + 12i across c and −14 + 3.4i along c. Depending on the polarisation, it reflects 68% across c and 89% along c, a contrast of 21 points.", "Between 0.5 and 5 eV, a small sphere of it in water absorbs with its most prominent peak at 3.26 eV, where its cross-section for each volume is 107 μm² per μm³ and ε is −3.2 + 1.5i for the polarisation that absorbs most. The sphere's plasmon needs ε₁ near −3.5 and a small ε₂.", "From 4.54 eV to 5.14 eV, ε₁ is negative for one polarisation and positive for another, and that is the widest of several such stretches. But to count as hyperbolic it has to be larger in size than ε₂ in both, and no such range is 0.05 eV wide. Within that stretch it comes nearest at 4.80 eV, where ε is −0.68 + 4.4i across c and 0.35 + 3.5i along c."]}, "run_times": {"this_property": ["r²SCAN single point with independent-particle optics (6 atoms, 490 k-points, 101 bands, k·p interpolation between the k-points): 63 s on 4 vCPUs (Intel Xeon)."]}}